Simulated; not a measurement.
{"formula": "Am3Bi", "space_group": "P6_3/mmc", "property": "optical response and colour of a metal", "method": {"name": "r²SCAN+rVV10", "program": "dft", "known_error": "In our tests on 21 metals, its reflectance near 633 nm missed the measured one by 4 percentage points in the median, but by 19 to 28 in copper, TiN and AuAl₂, and in an earlier test by 38 in VN."}, "notes": ["The spectrum is that of independent particles, without local fields or spin–orbit coupling. The free electrons' damping isn't calculated, but taken as 0.1 eV. The transitions between bands are smeared by 0.1 eV, and their lifetimes, which would smooth peaks and dips, are left out.", "A reflectance is a flat surface's at normal incidence, and the colour is that of its mirror reflection in daylight. They and ε are means over polarisations. The film is free-standing and has that mean ε, and the sunlight is AM1.5G. The sphere is far smaller than the wavelength, and a value for a range is a mean over photon energy.", "These are the figures of the magnetic order that is given, and can change much with that order. The plasma energy and colour can be far off if the moments are false. Correlation, which makes the electrons of a narrow f band heavier, is left out, so the real plasma energies are probably lower. r²SCAN+rVV10 misplaces the f levels of Am, so the transitions from or to them are unreliable.", "The lowest plasmon is taken as the first energy at which ε₁ rises through zero with an ε₂ under 2, or under 5 if that zero is sharp. The strongest peak of energy loss can lie far higher. Over 8 eV ε₁ often grazes zero, so the plasmon can be many eV wide, and another zero could have counted. Its energy hasn't been tested against measurement.", "The remaining notes are on the crystal's structure and ground state.", "Nearly all the compounds of Am from which the hull is built are copies of like elements' compounds, so a missing competing phase is likelier than usual.", "A partly filled 5f shell has several states in r²SCAN, and a calculation can end in one that is up to 0.1 eV per atom above the lowest, with another gap and another ranking of the magnetic orders. In our tests, r²SCAN's volumes for metals with moments on americium ran from 4 to 15% too large. In our tests against measurement, r²SCAN bound trivalent americium too weakly, by about 0.8 eV for each Am atom, and tetravalent by 0.4. So it can make americium divalent where it really isn't.", "The ground state's moments on americium are the spins alone, without the orbital moments that spin–orbit coupling brings. In trivalent americium, the usual kind, the orbital moment cancels the spin, so americium may really have no moment.", "DFT can miss strong correlation in the 5f bands of americium, so the real states at the Fermi level may be quite different.", "r²SCAN+rVV10 can give a metal moments that are too large, or that the real one lacks, and can choose the wrong order."], "caution": "The crystal's structure or ground state is in some doubt; see the notes after the results.", "structure": {"cell": {"a": 7.004, "c": 5.684}, "sites": [["Am", "6h", 0.8283, 0.6566, 0.25], ["Bi", "2c", "1/3", "2/3", 0.25]], "relaxed_in": "r²SCAN+rVV10", "starting_structure": "a guess, made by putting other elements into another crystal's structure, with its cell estimated from like compounds, by learned potentials and a fit to DFT's volumes"}, "values": {"unscreened_plasma_energy_of_free_electrons_eV": 2.71, "least_unscreened_plasma_energy_over_polarisations_eV": 2.52, "polarisation_of_plasmon_and_onset": "along c", "lowest_plasmon_eV": 11.04, "interband_onset_eV": null, "reflectance_percent": {"450 nm": 47, "550 nm": 49, "633 nm": 49, "650 nm": 50}, "permittivity_at_633_nm": {"ε1": 1.8, "ε2": 17}, "interband_ε2": {"0.5 eV": 34, "0.75 eV": 29, "1 eV": 28, "1.25 eV": 21, "1.5 eV": 23, "2 eV": 17, "3 eV": 13, "5 eV": 8.0}, "colour_CIELAB": {"L*": 75, "a*": 1, "b*": 2, "C*": 2}, "sunlight_absorbed_by_an_opaque_piece_percent": 48, "daylight_through_a_10_nm_film_percent": 28, "width_of_hyperbolic_range_eV": 0.0, "absorption_of_a_small_sphere_in_water_um2_per_um3": {"400 to 700 nm": 16, "700 to 1350 nm": 5.6}, "mean_interband_ε2_from_800_to_2500_nm": 26}, "ground_state": {"method": "r²SCAN+rVV10", "program": "dft", "energy_above_hull_meV_per_atom": 2, "magnetic_order": "ferromagnetic"}, "notes_on_the_results": {"notes": ["The free electrons' plasma energy is 2.71 eV (2.5 across c and 3.1 along c). The plasmon is given for light polarised along c, where the crystal conducts best. That polarisation's ε₁ first rises through zero at 0.69 eV, but with an ε₂ of 27 that is too damped to count as a plasmon. The lowest zero that is sharp, or has little loss, is the plasmon at 11.04 eV.", "For light polarised along c, the ε₂ of the transitions between bands is already over 1 at 0.3 eV, the lowest energy that is looked at, so no onset is given. A clear window, in which it stays under 1 just above the plasmon, is looked for only where the plasmon lies under 5 eV.", "The absorption of a small sphere of it in water has no strong, clear peak between 0.5 and 5 eV, but rises to 65 μm² per μm³ by 5 eV. The sphere's plasmon needs ε₁ near −3.5 and a small ε₂.", "From 2.73 eV to 3.08 eV, ε₁ is negative for one polarisation and positive for another, and that is the widest of several such stretches. But to count as hyperbolic it has to be larger in size than ε₂ in both, and no such range is 0.05 eV wide. Within that stretch it comes nearest at 2.80 eV, where ε is 1.8 + 14i across c and −1.8 + 14i along c.", "The remaining notes are on the crystal's structure and ground state.", "Spin–orbit coupling takes the ground state's density of states at the Fermi level from 0.91 to 1.28 per eV per atom. So large a change may come from a sharp peak, and is then unreliable."]}, "run_times": {"this_property": ["r²SCAN+rVV10 single point with independent-particle optics (8 atoms, 441 k-points, 138 empty bands, k·p interpolation between the k-points, spin-polarised): 31 min on 16 vCPUs (Intel Xeon)."]}}